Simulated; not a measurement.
{"formula": "C14H12F3NO4", "space_group": "P-1", "property": "refractive index and optical absorption", "method": {"name": "r²SCAN+rVV10 by independent particles, moved to HSE06's gap, without excitons, local fields, phonons or spin–orbit coupling", "program": "dft", "known_error": "In our tests on three crystals of molecules or rare-gas atoms the refractive index was 6 to 9% too high, partly because their relaxed cells are denser than the measured ones."}, "notes": ["Local fields, which are strong in a molecule or a molecular ion, would lower the index most along its bonds, and can halve the birefringence, though they hardly changed a carbonate's.", "The onsets rest on HSE06's gap, which is too narrow in such crystals, and leave out excitons, which lower a real edge and so take back much of that error, or reverse it. In our two tests, that gap lay 0.3 and 0.4 eV above the measured edge of absorption.", "Coordinates of k are in the reciprocal axes of the conventional cell.", "The remaining notes are on the crystal's structure and ground state.", "In a crystal of molecules, the gap in r²SCAN+rVV10 was typically 35 to 45% narrower than by G₀W₀ in our tests."], "structure": {"cell": {"a": 7.677, "b": 8.838, "c": 9.947, "alpha": 91.05, "beta": 97.69, "gamma": 100.45}, "sites": [["C", "2i", 0.0374, 0.2876, 0.4848], ["C", "2i", 0.0964, 0.8326, 0.6966], ["C", "2i", 0.1278, 0.8765, 0.8451], ["C", "2i", 0.1506, 0.364, 0.7261], ["C", "2i", 0.1536, 0.3884, 0.5873], ["C", "2i", 0.1711, 0.9057, 0.592], ["C", "2i", 0.276, 0.5109, 0.5478], ["C", "2i", 0.2694, 0.4582, 0.822], ["C", "2i", 0.3102, 0.0367, 0.573], ["C", "2i", 0.3395, 0.7433, 0.1845], ["C", "2i", 0.3636, 0.2129, 0.1553], ["C", "2i", 0.3961, 0.6064, 0.6431], ["C", "2i", 0.3942, 0.5789, 0.7813], ["C", "2i", 0.4536, 0.7743, 0.3205], ["H", "2i", 0.0567, 0.2693, 0.758], ["H", "2i", 0.237, 0.6405, 0.1887], ["H", "2i", 0.2771, 0.5282, 0.4403], ["H", "2i", 0.2713, 0.4399, 0.9295], ["H", "2i", 0.2872, 0.1628, 0.0599], ["H", "2i", 0.2723, 0.8396, 0.158], ["H", "2i", 0.2761, 0.2546, 0.2195], ["H", "2i", 0.378, 0.8046, 0.3989], ["H", "2i", 0.4301, 0.1275, 0.2081], ["H", "2i", 0.418, 0.7231, 0.1046], ["H", "2i", 0.4913, 0.6997, 0.6104], ["H", "2i", 0.5164, 0.6773, 0.3528], ["O", "2i", 0.0836, 0.8279, 0.4752], ["O", "2i", 0.3342, 0.0834, 0.4614], ["O", "2i", 0.4039, 0.0954, 0.6904], ["O", "2i", 0.4922, 0.3384, 0.1183], ["N", "2i", 0.0343, 0.2884, 0.3526], ["F", "2i", 0.0511, 0.7626, 0.9168], ["F", "2i", 0.055, 0.0015, 0.8687], ["F", "2i", 0.301, 0.912, 0.8964]], "relaxed_in": "r²SCAN+rVV10", "starting_structure": "a measured one from the Crystallography Open Database"}, "values": {"refractive_index_at_long_wavelengths": 1.73, "electronic_permittivity": 3.05, "refractive_index_at_589_nm": 1.82, "refractive_index_at_589_nm_by_polarisation": {"at 36° from a": 1.48, "at 22° from c": 1.8, "at 53° from b": 2.17}, "birefringence_at_long_wavelengths": 0.514, "birefringence_at_589_nm": 0.685, "abbe_number": 9.3, "onset_of_direct_absorption_at_1_per_μm_eV": 3.27, "onset_above_band_gap_eV": 0.04, "onset_of_direct_absorption_at_10_per_μm_eV": 3.27, "direct_absorption_at_589_nm_per_μm": 0, "efficiency_of_an_ideal_solar_cell_0.5_μm_thick_by_direct_absorption_percent": 2.4}, "ground_state": {"method": "r²SCAN+rVV10", "program": "dft", "energy_above_hull_meV_per_atom": 291, "magnetic_order": "none"}, "notes_on_the_results": {"notes": ["Every transition is moved up by 0.71 eV, which makes the least direct gap 3.27 eV, as in HSE06. The band gap in HSE06 is 3.23 eV, and without phonons nothing is absorbed between the two.", "The transition across r²SCAN+rVV10's least direct gap, at a point near k = (0.28, 0, −0.39), is allowed: its Kane energy 2|p|²/m is 1.22 eV, as a mean over polarisations.", "Some polarisation reaches 1 per μm at 3.27 eV, but from 3.94 to 4.26 eV none does, and only at 4.55 eV do they all. The first polarisation lies at 43° from b and the last at 31° from a, 88° apart. In between, the strongest absorption falls back to 0.00 per μm, at 4.04 eV.", "Up to 10 eV, the mean ε₂, smoothed by 0.1 eV, has 6 peaks, of which the lowest in energy and the most prominent are 4.0 at 3.3 eV, 2.7 at 3.8 eV, 2.6 at 5.0 eV and 2.5 at 6.3 eV.", "The mean indices, the absorption, its onsets and the efficiency are from n and k averaged over the three principal polarisations, whose permittivities are the eigenvalues of the complex tensor. The electronic permittivity is the mean of those eigenvalues in the static limit, and so needn't be the mean index squared.", "At photon energies where a polarisation has a negative ε₁ and an ε₂ under 0.05, it reflects light and hardly absorbs it, so its k counts as zero in the absorption, the onsets and the efficiency.", "The remaining notes are on the crystal's structure and ground state.", "Its volume ends 6% smaller than in the measured structure from which it began. The calculation leaves out thermal and zero-point expansion."]}, "run_times": {"this_property": ["HSE06 single point with band energies (68 atoms, 18 k-points, bands at 7 k-points): 70 s on 32 vCPUs (Intel Xeon).", "r²SCAN+rVV10 single point with independent-particle optics (68 atoms, 32 k-points, 279 bands, k·p interpolation between the k-points): 68 s on 16 vCPUs (Intel Xeon).", "r²SCAN+rVV10 single point with independent-particle optics (68 atoms, 32 k-points, 1 k-point for the optics, 94 empty bands): 54 s on 16 vCPUs (Intel Xeon).", "Together these used 70 vCPU-minutes."]}}